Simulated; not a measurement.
{"material": "amorphous SiO₂/largely crystalline HfO₂ with an oxide layer of 75% Yb and 25% Sr", "family": "dipole layers between amorphous silica and largely crystalline hafnia", "design": {"dopant": "Yb", "codopant": "Sr", "share": 25}, "added_cations_1e14_per_cm2": {"Sr": 1.81, "Yb": 5.44}, "method": "Learned potentials made this structure. NEP89 quenched the two films, and PET-MAD relaxed them, and then, with every mass set to 25 u, melted the middle of the stack at 5000 K, held it at 3200 K for 4.5 ps, cooled it to 1400 K in 9 ps and then to 100 K, and relaxed it. r²SCAN in VASP at 420 eV (PAW, Γ point, dipole correction) then relaxed it for up to 12 steps, towards 0.12 eV/Å. Atoms tagged 0 stayed where the potentials put them, and those tagged 2 moved as one body. A threshold shift is the vacuum step of a blank, which is the same stack with a layer of HfO₂, less this stack's. The learned potential is poor for open 4f shells, so it melted Lu in place of Yb, and only the DFT relaxation tells the two apart. There Yb is trivalent, with its 4f electrons held in the core, so their levels are left out of the gap. Our DFT code has no PAW file of Eu, Gd or Yb with 4f in the core, so VASP calculated these cells. The undoped ones are our DFT code's.", "check_against_measurements": "This method missed its check: for six elements, differences between mean shifts were 0.32 V off, where 0.25 was allowed and predicting no change gives 0.44. That supports a large change's direction, and not its size. The other quantities are unchecked. Measured with Sr alone, in other stacks: the most negative of five caps of unknown dose (Kirsch et al., Applied Physics Letters, 2008), whose shifts were 0.25 to 0.6 V in size (Sivasubramani et al., VLSI Symposium 2007). No measured shift was compared for Yb.", "limits": "There is no silicon channel, gate metal or fixed charge, and the layer was put at the interface by hand. The potentials have no explicit long-range electrostatics. PET-MAD's energies favour large dipoles more than r²SCAN's do, so it probably exaggerates differences between layers. The slab's free faces can set its gap. The melt's height is fixed by an assumed volume for each oxide, which the added thickness mostly repeats.", "note": "This is one small glass. Its step scatters from glass to glass by 0.6 to 1.2 V, depending on the layer, so only the mean of many is a prediction. A state's shares are of its weight inside VASP's PAW spheres, and another division would give other shares.", "zero_of_the_shifts": "The blank only adds HfO₂ to HfO₂, which should shift nothing, yet its vacuum step lies 0.26 ± 0.05 V from that of the stack with no layer, for an unknown cause. So the zero of these shifts is unsure by about that much, and those from the blank were mostly more negative than the measured ones.", "threshold_shift_of_all_cells_V": {"mean": -0.468, "standard_error": 0.078, "cells": 127, "mean_from_the_stack_with_no_layer": -0.205}, "r2SCAN": {"vacuum_step_hafnia_less_silica_eV": -0.866, "slab_gap_eV": 4.055, "highest_filled_state_shares": {"O": 0.87, "Si": 0.0, "Hf": 0.06, "Sr": 0.0, "Yb": 0.07}, "lowest_empty_state_shares": {"O": 0.15, "Si": 0.0, "Hf": 0.84, "Sr": 0.0, "Yb": 0.01}, "threshold_shift_V": -0.364, "largest_force_left_eV_per_angstrom": 0.056, "dopants": {"Sr": {"effective_coordination_number": 5.22, "oxygen_bond_angstrom": 2.577, "share_of_its_oxygens_on_Si": 0.91, "share_of_its_oxygens_on_Hf": 0.09}, "Yb": {"effective_coordination_number": 5.17, "oxygen_bond_angstrom": 2.175, "share_of_its_oxygens_on_Si": 0.4, "share_of_its_oxygens_on_Hf": 0.64}}, "Si_O_Si_bridges": 42, "oxygens_on_one_Si": 12, "O_O_bonds": 0}, "structure_from_the_learned_potentials": {"cell_angstrom": [10.5, 10.5, 29.0], "elements": "O Si O O Si Si O O O O O Si O Si O Si O O Si O O O O Si Si O Si O Si O Si O O O Si Si O O Si O O O Si O Si O Si Si Si O O O Si Si O O O Si O O O O O O O Si O O O O O O O O O Hf Hf O O O O O O O O Hf O O O O O O O Hf O O O O O O Hf Hf O O O O Hf O Hf Hf O O O Hf Hf O O O O Hf O O O Hf O Hf O O O Hf Hf Hf O Hf O Hf O Hf Hf Hf Hf O O Hf O O O O Sr Sr O O Yb Yb O O O O O Yb Yb Yb Yb", "tags": "1000001100100110001011011011110010101011100100010011000011100010000010102122111222221221122212122111122111111221111212211121222222222211112211111111111111111111111", "positions_angstrom": [[8.327, 9.453, 9.68], [5.124, 1.172, 6.27], [5.323, 3.706, 8.608], [8.865, 1.651, 5.973], [7.66, 2.62, 6.492], [10.136, 1.412, 6.943], [10.388, 0.981, 10.398], [3.762, 2.802, 11.306], [8.237, 4.099, 6.239], [4.528, 6.225, 8.614], [0.381, 7.444, 12.569], [8.641, 9.618, 8.1], [7.549, 8.554, 5.248], [4.648, 1.472, 11.259], [1.805, 4.59, 11.975], [0.167, 6.698, 8.634], [8.772, 8.165, 7.398], [3.753, 8.69, 9.075], [2.931, 10.027, 9.466], [9.89, 0.076, 7.821], [0.05, 9.919, 12.644], [10.112, 3.118, 13.24], [0.75, 8.021, 7.838], [9.732, 6.84, 11.581], [5.694, 0.116, 15.864], [2.434, 0.303, 8.134], [7.37, 8.625, 10.735], [8.267, 7.384, 11.281], [2.471, 3.653, 10.898], [3.256, 4.764, 9.986], [5.025, 7.752, 8.658], [9.002, 6.321, 5.43], [6.044, 1.834, 10.378], [10.246, 2.674, 7.972], [0.677, 8.709, 13.608], [6.013, 2.256, 8.805], [3.965, 0.389, 10.303], [3.163, 4.462, 7.211], [10.388, 2.478, 9.697], [9.632, 5.342, 12.029], [7.0, 9.414, 12.081], [3.552, 1.296, 5.89], [1.809, 5.321, 6.908], [4.97, 1.017, 12.741], [9.44, 5.14, 6.458], [1.423, 5.681, 8.461], [2.34, 0.419, 6.524], [9.128, 3.822, 12.199], [8.935, 7.883, 5.789], [7.305, 10.165, 7.375], [1.72, 9.629, 10.498], [1.904, 1.166, 12.246], [4.047, 4.688, 8.603], [1.264, 8.144, 6.289], [5.156, 1.198, 7.908], [0.493, 4.634, 6.188], [6.126, 8.0, 9.844], [0.892, 0.235, 11.47], [9.263, 3.243, 10.606], [9.471, 5.82, 7.935], [0.996, 1.225, 6.118], [10.416, 8.448, 5.385], [8.266, 6.796, 14.081], [2.024, 6.709, 6.042], [6.22, 2.295, 5.78], [6.49, 9.203, 6.327], [7.465, 2.416, 8.096], [5.609, 8.139, 7.183], [0.048, 7.026, 10.175], [2.268, 9.375, 6.001], [1.415, 2.965, 9.899], [5.518, 10.246, 5.592], [4.351, 4.966, 23.702], [2.643, 7.975, 16.556], [6.835, 10.215, 21.934], [8.31, 3.215, 23.321], [9.345, 6.899, 19.626], [5.503, 8.493, 19.995], [10.358, 4.96, 19.764], [1.585, 3.212, 21.935], [4.353, 8.464, 23.698], [6.832, 3.216, 21.938], [9.557, 3.224, 21.734], [4.353, 1.465, 23.699], [10.452, 8.339, 14.973], [5.72, 4.966, 22.229], [4.31, 10.217, 21.742], [5.623, 1.212, 20.116], [2.363, 6.175, 18.708], [1.585, 6.712, 21.938], [1.911, 1.46, 23.749], [9.605, 1.467, 23.687], [5.417, 7.015, 13.984], [0.472, 4.962, 22.22], [2.323, 8.933, 13.723], [7.165, 8.466, 23.75], [1.91, 4.96, 23.75], [8.415, 8.768, 19.392], [0.315, 1.479, 20.117], [5.998, 0.028, 17.549], [1.543, 1.508, 17.666], [0.475, 8.461, 22.218], [4.306, 6.717, 21.743], [7.715, 6.368, 18.733], [3.035, 8.601, 19.451], [3.143, 0.873, 18.638], [6.619, 1.804, 18.586], [1.881, 1.051, 15.888], [9.256, 6.823, 15.821], [0.475, 1.461, 22.217], [7.166, 1.464, 23.748], [4.724, 1.357, 15.581], [0.342, 8.379, 20.104], [9.809, 10.192, 19.616], [0.989, 4.887, 17.787], [1.911, 8.463, 23.749], [7.599, 3.802, 12.79], [6.834, 6.715, 21.939], [1.588, 10.212, 21.932], [1.579, 8.194, 18.142], [7.697, 3.577, 18.872], [7.9, 5.274, 16.262], [9.604, 4.967, 23.694], [9.466, 3.023, 19.589], [9.605, 8.463, 23.69], [8.311, 6.713, 23.322], [4.305, 3.22, 21.744], [9.558, 6.716, 21.733], [7.163, 4.965, 23.752], [3.056, 3.211, 23.328], [8.311, 10.213, 23.319], [5.722, 1.464, 22.227], [9.561, 10.216, 21.733], [3.057, 10.211, 23.325], [0.617, 10.086, 18.073], [6.447, 5.01, 17.734], [8.494, 1.144, 19.051], [4.22, 6.674, 19.548], [3.057, 6.711, 23.328], [5.723, 8.465, 22.227], [4.243, 10.181, 19.692], [5.495, 3.142, 17.754], [0.01, 3.021, 17.911], [3.579, 7.643, 14.854], [2.408, 3.519, 17.471], [0.39, 5.29, 15.92], [5.264, 6.759, 17.836], [7.844, 8.172, 16.297], [7.454, 1.246, 12.855], [2.615, 6.803, 11.577], [2.62, 6.192, 14.02], [7.054, 0.174, 14.99], [4.042, 3.297, 16.144], [6.775, 5.274, 14.328], [5.415, 5.175, 19.972], [5.018, 9.211, 15.386], [2.877, 3.134, 14.381], [5.385, 4.847, 15.868], [10.387, 6.964, 17.847], [6.789, 8.301, 18.104], [1.281, 4.383, 14.027], [3.026, 1.061, 14.048], [6.92, 8.53, 14.222]]}, "structure_after_r2SCAN": {"cell_angstrom": [10.5, 10.5, 29.0], "elements": "O Si O O Si Si O O O O O Si O Si O Si O O Si O O O O Si Si O Si O Si O Si O O O Si Si O O Si O O O Si O Si O Si Si Si O O O Si Si O O O Si O O O O O O O Si O O O O O O O O O Hf Hf O O O O O O O O Hf O O O O O O O Hf O O O O O O Hf Hf O O O O Hf O Hf Hf O O O Hf Hf O O O O Hf O O O Hf O Hf O O O Hf Hf Hf O Hf O Hf O Hf Hf Hf Hf O O Hf O O O O Sr Sr O O Yb Yb O O O O O Yb Yb Yb Yb", "tags": "1000001100100110001011011011110010101011100100010011000011100010000010102122111222221221122212122111122111111221111212211121222222222211112211111111111111111111111", "positions_angstrom": [[8.362, 9.437, 9.672], [5.124, 1.172, 6.27], [5.323, 3.706, 8.608], [8.865, 1.651, 5.973], [7.66, 2.62, 6.492], [10.136, 1.412, 6.943], [10.273, 1.044, 10.366], [3.822, 2.789, 11.268], [8.237, 4.099, 6.239], [4.528, 6.225, 8.614], [0.3, 7.529, 12.491], [8.641, 9.618, 8.1], [7.549, 8.554, 5.248], [4.689, 1.441, 11.243], [1.688, 4.496, 11.824], [0.167, 6.698, 8.634], [8.772, 8.165, 7.398], [3.753, 8.69, 9.075], [2.922, 10.026, 9.462], [9.89, 0.076, 7.821], [-0.003, 10.008, 12.586], [9.911, 2.956, 13.08], [0.75, 8.021, 7.838], [9.669, 6.811, 11.588], [5.481, 0.127, 15.676], [2.434, 0.303, 8.134], [7.387, 8.596, 10.684], [8.213, 7.272, 11.13], [2.483, 3.558, 10.84], [3.253, 4.728, 9.974], [5.025, 7.752, 8.658], [9.002, 6.321, 5.43], [6.079, 1.798, 10.362], [10.246, 2.674, 7.972], [0.607, 8.774, 13.527], [6.013, 2.256, 8.805], [3.973, 0.362, 10.303], [3.163, 4.462, 7.211], [10.412, 2.52, 9.645], [9.679, 5.336, 12.175], [7.079, 9.424, 12.017], [3.552, 1.296, 5.89], [1.809, 5.321, 6.908], [4.99, 0.97, 12.718], [9.44, 5.14, 6.458], [1.423, 5.681, 8.461], [2.34, 0.419, 6.524], [9.052, 3.84, 12.058], [8.935, 7.883, 5.789], [7.305, 10.165, 7.375], [1.65, 9.655, 10.427], [1.866, 1.239, 12.059], [4.047, 4.688, 8.603], [1.264, 8.144, 6.289], [5.156, 1.198, 7.908], [0.493, 4.634, 6.188], [6.119, 8.023, 9.824], [0.819, 0.276, 11.374], [9.331, 3.43, 10.456], [9.471, 5.82, 7.935], [0.996, 1.225, 6.118], [10.416, 8.448, 5.385], [8.149, 6.871, 13.799], [2.024, 6.709, 6.042], [6.22, 2.295, 5.78], [6.49, 9.203, 6.327], [7.465, 2.416, 8.096], [5.609, 8.139, 7.183], [0.029, 6.938, 10.185], [2.268, 9.375, 6.001], [1.493, 2.855, 9.779], [5.518, 10.246, 5.592], [4.153, 4.99, 23.259], [2.511, 7.958, 16.27], [6.638, 10.238, 21.491], [8.112, 3.239, 22.878], [9.165, 6.935, 19.233], [5.319, 8.494, 19.617], [10.188, 4.981, 19.38], [1.388, 3.236, 21.492], [4.155, 8.488, 23.255], [6.635, 3.24, 21.496], [9.36, 3.247, 21.291], [4.156, 1.488, 23.256], [10.35, 8.403, 14.874], [5.523, 4.99, 21.786], [4.113, 10.241, 21.298], [5.439, 1.287, 19.722], [2.165, 6.22, 18.371], [1.388, 6.735, 21.494], [1.713, 1.484, 23.306], [9.408, 1.491, 23.244], [5.312, 7.072, 13.688], [0.274, 4.986, 21.777], [2.257, 8.954, 13.582], [6.967, 8.49, 23.307], [1.712, 4.983, 23.307], [8.242, 8.783, 19.022], [0.133, 1.506, 19.674], [5.687, -0.01, 17.373], [1.323, 1.554, 17.365], [0.277, 8.485, 21.775], [4.109, 6.741, 21.3], [7.532, 6.395, 18.377], [2.881, 8.666, 19.019], [2.926, 0.931, 18.316], [6.461, 1.86, 18.227], [1.631, 1.041, 15.6], [9.112, 6.829, 15.545], [0.278, 1.485, 21.774], [6.968, 1.488, 23.306], [4.5, 1.356, 15.422], [0.165, 8.414, 19.688], [9.607, 10.222, 19.199], [0.819, 4.927, 17.463], [1.713, 8.487, 23.306], [7.492, 3.853, 12.536], [6.637, 6.738, 21.496], [1.39, 10.236, 21.489], [1.382, 8.25, 17.781], [7.507, 3.613, 18.541], [7.728, 5.305, 15.933], [9.406, 4.991, 23.252], [9.284, 3.055, 19.179], [9.408, 8.487, 23.247], [8.114, 6.737, 22.879], [4.108, 3.244, 21.301], [9.36, 6.74, 21.29], [6.966, 4.988, 23.309], [2.858, 3.235, 22.885], [8.114, 10.237, 22.876], [5.525, 1.488, 21.784], [9.363, 10.239, 21.29], [2.86, 10.235, 22.882], [0.426, 10.114, 17.696], [6.252, 5.059, 17.419], [8.325, 1.18, 18.611], [4.016, 6.737, 19.145], [2.86, 6.735, 22.885], [5.526, 8.489, 21.784], [4.117, 10.232, 19.223], [5.363, 3.178, 17.368], [-0.188, 3.079, 17.511], [3.5, 7.583, 14.636], [2.22, 3.558, 17.149], [0.197, 5.311, 15.604], [5.067, 6.814, 17.439], [7.704, 8.18, 16.017], [7.566, 1.272, 12.844], [2.497, 6.747, 11.416], [2.49, 6.155, 13.838], [6.909, 0.228, 14.93], [3.87, 3.363, 15.846], [6.632, 5.333, 14.026], [5.223, 5.216, 19.509], [4.859, 9.22, 15.154], [2.715, 3.079, 14.123], [5.196, 4.936, 15.535], [10.218, 6.975, 17.492], [6.597, 8.314, 17.779], [1.102, 4.317, 13.824], [2.9, 0.989, 13.896], [6.788, 8.582, 14.049]]}, "run_times": ["melt and quench of 2 cells with the learned potential PET-MAD, 64 runs (163 atoms): 2,283 to 5,986 s each on 4 vCPUs (AMD EPYC, Intel Xeon).", "r²SCAN relaxation in VASP, 127 runs (163 atoms): 1,312 to 5,011 s each on 16 vCPUs (AMD EPYC, Intel Xeon).", "HSE06 single point in VASP, 4 runs (163 atoms): 970 to 1,998 s each on 16 vCPUs (AMD EPYC)."]}